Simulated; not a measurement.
{"formula": "PbVO3Cl", "space_group": "Pnma", "property": "the band gap in LAK, TASK, mTASK or HLE17, semilocal stand-ins for a hybrid", "method": {"name": "a meta-GGA made for gaps, starting from the crystal as relaxed in r²SCAN+rVV10", "program": "VASP 6.6.1", "settings": {"functional": "mTASK"}, "run_in": "mTASK", "in_general": "Each meta-GGA is self-consistent on the ground state's structure and magnetic order, without spin–orbit coupling. Against measured gaps, our mean signed errors for s–p semiconductors and for insulators over 4.5 eV were: TASK +0.1 and −0.5 eV, mTASK +0.4 and +0.5, LAK −0.2 and −2.4, HLE17 −0.3 and −1.7, and r²SCAN −0.6 and −2.5. All were low for oxides with empty d shells, and TASK averaged −0.7 in oxides and fluorides. VASP gives the levels, and our own scripts find the band edges. Any check in GPAW calls Libxc through a wrapper of our own for LAK and HLE17, and makes some of its PAW files afresh.", "caveats": ["With Tl, Pb or Bi, mTASK's gaps lay 1.0 eV over the measured ones on average in our six tests, partly for want of spin–orbit coupling."]}, "notes": ["With Tl, Pb or Bi, mTASK's gaps lay 1.0 eV over the measured ones on average in our six tests, partly for want of spin–orbit coupling."], "values": {"band_gap_in_mTASK_in_eV": 2.92, "excess_of_the_least_direct_gap_over_the_band_gap_in_mTASK_in_eV": 0.09}, "structure": {"cell": {"a": 10.026, "b": 5.247, "c": 7.093}, "sites": [["Pb", "4c", 0.1743, 0.25, 0.1051], ["V", "4c", 0.0287, 0.25, 0.5684], ["O", "4c", 0.1404, 0.25, 0.7313], ["O", "8d", 0.0894, 0.0061, 0.3875], ["Cl", "4c", 0.3951, 0.25, 0.4461]], "relaxed_in": "r²SCAN+rVV10", "starting_structure": "a measured one from the Crystallography Open Database"}, "notes_on_the_results": {"notes": ["Band gap in mTASK, by VASP, on the structure that r²SCAN+rVV10 gave: 2.92 eV, indirect, from a point near k = (0.13, 0, 0) to the zone-boundary point k = (0.5, 0, 0.5). The least direct gap is 3.01 eV, at Γ. Here k is in the reciprocal axes of the conventional cell.", "Band gap in r²SCAN+rVV10 itself, by our DFT code in the ground state: 2.29 eV, indirect, from a point near k = (0.13, 0, 0) to the zone-boundary point k = (0.5, 0, 0.5)."]}, "run_times": {"this_calculation": ["VASP, mTASK ground state and band-edge search (24 atoms, 36 k-points): 23 min on 16 vCPUs (Intel Xeon)."]}}